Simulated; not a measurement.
{"formula": "K2CrHf2S6", "space_group": "C2/m", "property": "altermagnetism and spin splitting", "method": {"name": "r²SCAN", "program": "dft", "known_error": "Its classing of a given order agreed with a second analysis for all 137 antiferromagnets in our tests, so it is as sure as the calculated order and structure."}, "notes": ["These values belong to the calculated collinear order, which may well not be the real one, and another order would have others.", "The values leave out spin–orbit coupling.", "The remaining notes are on the crystal's structure and ground state.", "r²SCAN can choose the wrong magnetic order, or give one to a crystal that really has none."], "caution": "The crystal's structure or ground state is in some doubt; see the notes after the results.", "structure": {"cell": {"a": 6.371, "b": 11.167, "c": 7.765, "beta": 105.42}, "sites": [["K", "4g", 0, 0.1614, 0], ["Cr", "2c", 0, 0, 0.5], ["Hf", "4h", 0, 0.33, 0.5], ["S", "4i", 0.2673, 0, 0.3194], ["S", "8j", 0.2369, 0.1699, 0.6929]], "relaxed_in": "r²SCAN", "starting_structure": "a calculated one from the Alexandria database"}, "values": {"is_altermagnet": false, "largest_spin_moment_within_a_sphere_μB": 3.36}, "ground_state": {"method": "r²SCAN", "program": "dft", "energy_above_hull_meV_per_atom": 0, "magnetic_order": "antiferromagnetic"}, "notes_on_the_results": {"notes": ["In the calculated order, spins are parallel out to 6.37 Å, and opposed in all of the Cr–Cr pairs at 6.43 Å and in all at 7.77 Å. The real crystal's pattern can be another.", "It isn't an altermagnet, since a translation takes one spin's atoms to the other's, which makes the two spins' bands the same at every k-point. None of the orders that were searched is one.", "The remaining notes are on the crystal's structure and ground state.", "Without a U, the gap in r²SCAN of a compound with moments on an open d shell can be several times too narrow."]}}